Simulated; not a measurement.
{"formula": "Ba2NiCuN", "space_group": "P4/mmm", "property": "optical response and colour of a metal", "method": {"name": "r²SCAN", "program": "dft", "known_error": "In our tests on 21 metals, its reflectance near 633 nm missed the measured one by 4 percentage points in the median, but by 19 to 28 in copper, TiN and AuAl₂, and in an earlier test by 38 in VN."}, "notes": ["The spectrum is that of independent particles, without local fields or spin–orbit coupling. The free electrons' damping isn't calculated, but taken as 0.1 eV. The transitions between bands are smeared by 0.1 eV, and their lifetimes, which would smooth peaks and dips, are left out.", "A reflectance is a flat surface's at normal incidence, and the colour is that of its mirror reflection in daylight. They and ε are means over polarisations. The film is free-standing and has that mean ε, and the sunlight is AM1.5G. The sphere is far smaller than the wavelength, and a value for a range is a mean over photon energy.", "r²SCAN puts the filled d bands of Cu too high, so any transitions from them begin too low, in a true metal by some tenths of an eV.", "The lowest plasmon is taken as the first energy at which ε₁ rises through zero with an ε₂ under 2, or under 5 if that zero is sharp. The strongest peak of energy loss can lie far higher."], "structure": {"cell": {"a": 5.708, "c": 3.551}, "sites": [["Ba", "2e", 0, 0.5, 0.5], ["Ni", "1a", 0, 0, 0], ["Cu", "1c", 0.5, 0.5, 0], ["N", "1b", 0, 0, 0.5]], "relaxed_in": "r²SCAN", "starting_structure": "a calculated one from the Alexandria database"}, "values": {"unscreened_plasma_energy_of_free_electrons_eV": 3.39, "least_unscreened_plasma_energy_over_polarisations_eV": 2.98, "polarisation_of_plasmon_and_onset": "along c", "lowest_plasmon_eV": 6.96, "interband_onset_eV": null, "reflectance_percent": {"450 nm": 41, "550 nm": 42, "633 nm": 41, "650 nm": 41}, "permittivity_at_633_nm": {"ε1": 0.69, "ε2": 9.2}, "interband_ε2": {"0.5 eV": 29, "0.75 eV": 20, "1 eV": 19, "1.25 eV": 13, "1.5 eV": 7.8, "2 eV": 8.9, "3 eV": 8.7, "5 eV": 3.1}, "colour_CIELAB": {"L*": 71, "a*": -1, "b*": 1, "C*": 1}, "sunlight_absorbed_by_an_opaque_piece_percent": 52, "daylight_through_a_10_nm_film_percent": 44, "width_of_hyperbolic_range_eV": 0.0, "absorption_of_a_small_sphere_in_water_um2_per_um3": {"400 to 700 nm": 23, "700 to 1350 nm": 10}, "mean_interband_ε2_from_800_to_2500_nm": 17}, "ground_state": {"method": "r²SCAN", "program": "dft", "energy_above_hull_meV_per_atom": 72, "magnetic_order": "none"}, "notes_on_the_results": {"notes": ["The free electrons' plasma energy is 3.39 eV (3.0 across c and 4.1 along c). The plasmon is given for light polarised along c, where the crystal conducts best. That polarisation's ε₁ first rises through zero at 4.87 eV, but with an ε₂ of 2.6 that is too damped to count as a plasmon. With such a loss a zero counts only if its width is under a fifth of its energy, and this one's width is 1.36 eV. The lowest zero that is sharp, or has little loss, is the plasmon at 6.96 eV. By axis, the lowest plasmons are: none under 8 eV (a zero at 1.35 eV is too damped) across c and 6.96 eV (a zero at 4.87 eV is too damped) along c.", "Up to 8 eV, the mean ε₂ of the transitions between bands has local peaks of 3.2 at 6.1 eV and 2.7 at 7.4 eV. For light polarised along c, the ε₂ of the transitions between bands is already over 1 at 0.3 eV, the lowest energy that is looked at, so no onset is given. A clear window, in which it stays under 1 just above the plasmon, is looked for only where the plasmon lies under 5 eV.", "At 633 nm, by axis, ε is 4.8 + 7.8i across c and −7.5 + 12i along c. Depending on the polarisation, it reflects 31% across c and 61% along c, a contrast of 30 points.", "Between 0.5 and 5 eV, a small sphere of it in water absorbs with its most prominent peak at 4.68 eV, where its cross-section for each volume is 85 μm² per μm³ and ε is −0.63 + 3.0i. The sphere's plasmon needs ε₁ near −3.5 and a small ε₂.", "From 1.36 eV to 3.17 eV, ε₁ is negative for one polarisation and positive for another, and that is the widest of several such stretches. But to count as hyperbolic it has to be larger in size than ε₂ in both, and no such range is 0.05 eV wide. Within that stretch it comes nearest at 1.60 eV, where ε is 4.6 + 6.8i across c and −9.6 + 11i along c."]}, "run_times": {"this_property": ["r²SCAN single point with independent-particle optics (5 atoms, 504 k-points, 252-point k-mesh for the optics, 81 bands, k·p interpolation between the k-points): 44 s on 4 vCPUs (Intel Xeon)."]}}